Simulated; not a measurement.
{"formula": "La2TiRh3As4", "space_group": "P-4m2", "property": "plasma frequency and Fermi velocity", "method": {"name": "r²SCAN", "program": "The DFT code and BoltzTraP2 26.3.1", "known_error": "In our tests on 28 metals, its plasma frequencies missed the measured ones by 13% in the median and were mostly too high, most of all in the magnets Fe and FeSn, at 1.7 and 2.6 times the measured."}, "notes": ["BoltzTraP2 interpolated the bands from 276 irreducible k-points. The sums over the Fermi surface are at 300 K, without spin–orbit coupling. The plasma frequency is Drude's, unscreened. All electrons are taken to have one mean free path λ, which isn't calculated. Correlations that make electrons heavier are left out."], "structure": {"cell": {"a": 4.328, "c": 10.211}, "sites": [["La", "2g", 0, 0.5, 0.2663], ["Ti", "1a", 0, 0, 0], ["Rh", "1b", 0.5, 0.5, 0], ["Rh", "2g", 0, 0.5, 0.6123], ["As", "1c", 0.5, 0.5, 0.5], ["As", "1d", 0, 0, 0.5], ["As", "2g", 0, 0.5, 0.8612]], "relaxed_in": "r²SCAN", "starting_structure": "a calculated one from the Alexandria database"}, "values": {"plasma_frequency_eV": 2.67, "rms_fermi_velocity_1e5_m_per_s": 4.32, "resistivity_times_mean_free_path_1e-16_ohm_m2": 36.5, "lowest_plasma_frequency_eV": 0.69, "highest_plasma_frequency_eV": 3.23, "resistivity_times_mean_free_path_along_best_axis_1e-16_ohm_m2": 25.8, "resistivity_times_mean_free_path_along_worst_axis_1e-16_ohm_m2": 211}, "ground_state": {"method": "r²SCAN", "program": "dft", "energy_above_hull_meV_per_atom": 104, "magnetic_order": "none"}, "notes_on_the_results": {"notes": ["The plasma frequency is 3.23 eV in the ab plane and 0.69 along c, with a root mean square of 2.67. On their own k-mesh, these sums have 0.28 states per eV and atom at the Fermi level.", "The resistivity times λ is 25.8 × 10⁻¹⁶ Ω m² in the ab plane and 211 along c, with a harmonic mean of 36.5."]}, "run_times": {"this_property": ["r²SCAN single point with band energies (10 atoms, 256 k-points, bands at 50 k-points): 27 s on 4 vCPUs (AMD EPYC).", "r²SCAN single point with band energies, 4 runs (10 atoms, 256 k-points): from 18 s (bands at 126 k-points) to 39 s (bands at 320 k-points) on 16 vCPUs, summing to 1.9 min.", "BoltzTraP2, band interpolation and Boltzmann transport, 3 runs (10 atoms, 7 bands): from 2 s (50 irreducible k-points) to 4 s (276 irreducible k-points) on 4 vCPUs (AMD EPYC), summing to 8 s.", "Together these used 32 vCPU-minutes."]}}